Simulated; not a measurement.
{"formula": "BaP2", "space_group": "P2_1/c", "property": "electronic permittivity and Born charges", "method": {"name": "HSE06 perturbation theory, with the ions held, on the structure from r²SCAN+rVV10", "program": "dft", "known_error": "In our tests of HSE06 on 19 crystals without moments, the electronic permittivity was typically 2% from the measured one, and at worst 35% too low."}, "notes": ["Those differ slightly, which adds to the error of any difference between the runs, and can by itself fail a check.", "The structure's stability wasn't tested in HSE06."], "caution": "Some of these results are doubtful; see the notes after them.", "values": {"electronic_permittivity": null, "refractive_index": null, "principal_refractive_indices": null, "birefringence": null, "reflectance_below_the_gap": null, "electronic_polarisability_Å3_per_formula_unit": null, "electronic_permittivity_tensor": null, "born_charges_e": null}, "structure": {"cell": {"a": 6.372, "b": 12.17, "c": 7.711, "beta": 126.73}, "sites": [["Ba", "2a", 0, 0, 0], ["Ba", "4e", 0.2731, 0.1611, 0.6666], ["P", "4e", 0.1764, 0.7054, 0.3473], ["P", "4e", 0.32, 0.6263, 0.9686], ["P", "4e", 0.4319, 0.6075, 0.3045]], "relaxed_in": "r²SCAN+rVV10", "starting_structure": "a calculated one from the Materials Project"}, "ground_state": {"method": "r²SCAN+rVV10", "program": "dft", "energy_above_hull_meV_per_atom": 0, "magnetic_order": "none"}, "notes_on_the_results": {"notes": ["The numbers that follow are only as calculated, and are too unsure to count as results. The response to a field didn't converge with the k-points of our usual mesh, and no finer one was run.", "Electronic permittivity ε∞, with the ions held: 8.12 along b, and from 7.08 to 9.53 in the plane of a and c, with a mean of 8.24. Well below the gap and above the vibrations, the mean gives a refractive index of 2.871, and the birefringence is 0.426.", "Born charges in e, as means over directions: Ba1 +3.18, Ba2 +2.68 (principal values +2.27, +2.66 and +3.11), P1 −1.29 (principal values −1.89, −1.36 and −0.63), P2 −1.55 (principal values −1.82, −1.65 and −1.17), P3 −1.43 (principal values −1.75, −1.61 and −0.93).", "Where the gap without exact exchange is narrow or closed, as it is here, HSE06's electronic permittivity can be far off.", "The remaining notes are on the crystal's structure and ground state.", "At its size, the gap in r²SCAN+rVV10 is typically 20 to 40% too narrow, by our tests, and can be under half the real one."]}, "run_times": {"this_property": ["HSE06 single point (18 atoms, 18 k-points): 25 s on 16 vCPUs (AMD EPYC).", "HSE06 DFPT permittivity and Born charges with their ground state (18 atoms, 18 k-points): 24 min on 32 vCPUs (AMD EPYC).", "r²SCAN DFPT permittivity and Born charges with their ground state (18 atoms, 18 k-points): 86 s on 16 vCPUs (AMD EPYC).", "r²SCAN DFPT permittivity and Born charges with their ground state (18 atoms, 84 k-points, further k-points of its own for the field's response): 1.8 min on 16 vCPUs (AMD EPYC).", "Together these used 14 vCPU-hours."]}}